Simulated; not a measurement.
{"formula": "HgCdAsBr", "space_group": "Pmma", "property": "orbital make-up of the electronic states", "method": {"name": "r²SCAN+rVV10, with Löwdin's projections of the states", "program": "our DFT code", "known_error": "In our tests on 61 crystals, our DFT code and VASP agreed within 0.05 eV on a centre and 1 point on a share nine times in ten, but another choice of orbitals often changes a share by 10 to 60% of itself, and typically moves a centre by 0.1 eV, or by 0.3 for an early metal's d and 0.7 for a metal's p."}, "notes": ["Our DFT code projects the states on free atoms' orbitals, made orthogonal by Löwdin's method, and our own script averages over energy, so counts and shares are approximate.", "A shell's centre is the mean energy of the middle 80% of its filled states, over all its element's atoms, and its marks are the means around their 10% and 90% points. Its count includes its share of the bonds, so a formally empty shell has one too.", "In our tests against measurement (in arXiv:1505.05245 and arXiv:2007.11150), r²SCAN put the d states of Zn and Cd 1.6 to 3.2 eV too high.", "Energies are from the valence-band top, and states are counted down to −17 eV. A shell may have gaps between its marks, so its centre is a mean and needn't be a level. Weight in a distant band can pull a mark far out, and the centre too.", "The shares of the highest filled and the lowest empty state are means over any states that are degenerate with them. Those within 0.3 eV can differ, since a flatter band nearby can outweigh that state.", "These states are calculated without spin–orbit coupling, which would split Br 4p and Hg 5d.", "The remaining notes are on the crystal's structure and ground state.", "The gap in r²SCAN+rVV10 is typically 20 to 30% too narrow, by our tests."], "caution": "Some of these results are doubtful; see the notes after them.", "structure": {"cell": {"a": 10.923, "b": 4.72, "c": 9.442}, "sites": [["Hg", "2a", 0, 0, 0], ["Hg", "2e", 0.25, 0, 0.2679], ["Cd", "4j", 0.0747, 0.5, 0.7146], ["As", "4i", 0.0215, 0, 0.2652], ["Br", "2f", 0.25, 0.5, 0.5108], ["Br", "2f", 0.25, 0.5, 0.9325]], "relaxed_in": "r²SCAN+rVV10", "starting_structure": "a calculated one from the Materials Project"}, "values": {"filled_shells": {"Hg 5d": {"electrons_per_atom": 9.9, "centre_eV": -6.13, "lower_mark_eV": -6.7, "upper_mark_eV": -5.7}, "Cd 4d": {"electrons_per_atom": 10.0, "centre_eV": -8.0, "lower_mark_eV": -8.2, "upper_mark_eV": -7.7}, "As 4s": {"electrons_per_atom": 1.8, "centre_eV": -10.1, "lower_mark_eV": -11.2, "upper_mark_eV": -4.9}, "As 4p": {"electrons_per_atom": 4.3, "centre_eV": -1.63, "lower_mark_eV": -5.3, "upper_mark_eV": -0.4}, "Br 4p": {"electrons_per_atom": 5.7, "centre_eV": -2.41, "lower_mark_eV": -4.1, "upper_mark_eV": -1.1}}, "shares_within_0.3_eV_of_the_valence_band_top_percent": {"As 4p": 82, "Br 4p": 7, "Hg 5d": 3, "Cd 4d": 2, "the rest": 5}, "shares_within_0.3_eV_of_the_conduction_band_bottom_percent": {"As 4s": 19, "Br 4p": 8, "As 4p": 6, "Hg 5d": 3, "the rest": 63}, "shares_of_the_highest_filled_state_percent": {"As 4p": 85, "Br 4p": 4, "Hg 5d": 4, "Cd 4d": 3, "the rest": 4}, "shares_of_the_lowest_empty_state_percent": {"As 4s": 21, "Br 4p": 7, "Hg 5d": 4, "As 4p": 3, "the rest": 66}}, "ground_state": {"method": "r²SCAN+rVV10", "program": "our DFT code", "energy_above_hull_meV_per_atom": 27, "magnetic_order": "none"}, "notes_on_the_results": {"notes": ["The rest of the states lies in shells that aren't named, such as most elements' outer s, or in no orbital, as between the atoms. At the conduction-band bottom it is so large that the named shells are a poor description. Most metals' empty p shells aren't projected on, so their neighbours' counts and shares take in part of that weight."]}, "run_times": {"this_property": ["Our DFT code, r²SCAN+rVV10 single point with density of states (16 atoms, 54 k-points, 360-point k-mesh for the density of states): 43 s on 16 vCPUs (AMD EPYC)."]}}